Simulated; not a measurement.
{"formula": "ZrVMn", "space_group": "Amm2", "property": "relaxed structure and formation energy", "method": {"name": "r²SCAN", "program": "dft", "known_error": "On magnetic metals in our tests, it missed measured formation enthalpies by 0.08 eV per atom and volumes by 2% on average. Its competing phases and elements may have used any of our builds. Put on one zero, their energies agreed within 0.13 meV per atom in nine of ten, but about one magnetic run in fifty ended in another state."}, "notes": ["A learned potential took the relaxation's first steps, and DFT finished it. No distortion of lower symmetry was looked for, except any that an order of spins or orbitals brings, so the crystal may be unstable against one.", "The hull is built from a list of measured and predicted phases of these elements, in the same method. Most of those were relaxed by a learned potential and then loosely by DFT, which in a few left the potential's cell as it was.", "In our tests the cohesive energies of 22 transition metals missed by 0.4 eV per atom on average, and a compound carries its elements' errors in proportion.", "The states at the Fermi level are averaged over about 0.1 eV.", "A label such as Zr1 counts that element's sites, in the structure's order.", "The formation energy is relative to ω-Zr (lower in r²SCAN than its usual form), bcc V and antiferromagnetic δ-Mn (lower in r²SCAN than its usual form).", "r²SCAN can give a metal moments that are too large, or that the real one lacks, and can choose the wrong order.", "r²SCAN's large moments on V or Mn made several metals' volumes over 5% too large in our tests."], "caution": "Some of these results are doubtful; see the notes after them.", "values": {"formation_energy_eV_per_atom": -0.1, "energy_above_hull_meV_per_atom": 56, "cohesive_energy_eV_per_atom": 4.63, "band_gap_eV": 0.0, "states_at_fermi_level_per_eV_per_atom": 0.97, "unenhanced_sommerfeld_coefficient_mJ_per_K2_per_mol_of_atoms": 2.28, "density_g_per_cm3": 6.63, "volume_Å3_per_atom": 16.46, "magnetic_order": "antiferromagnetic", "kind_of_order_is_decided_in_this_method": true, "net_moment_μB_per_formula_unit": 0.0, "dimensions_of_bonding": 3, "is_polar": true, "nearest_neighbours_Å": {"V–V": 2.51, "V–Mn": 2.55, "Zr–V": 2.97, "Zr–Mn": 2.98}, "neighbours": {"Zr1": "5 Mn (1 at 2.98, 2 at 3.00 and 2 at 3.05 Å), 7 V (2 at 3.03, 3 at 3.07 and 2 at 3.09 Å) and 4 Zr (1 at 3.09, 1 at 3.18 and 2 at 3.23 Å)", "Zr2": "5 V (2 at 2.97, 2 at 3.05 and 1 at 3.12 Å), 7 Mn at 3.01 to 3.07 Å and 4 Zr (1 at 3.07, 1 at 3.18 and 2 at 3.23 Å)", "V1": "4 Mn (2 at 2.55, 1 at 2.56 and 1 at 2.60 Å), 2 V at 2.62 Å and 6 Zr at 3.05 to 3.12 Å [icosahedron]", "V2": "4 V (1 at 2.51, 2 at 2.62 and 1 at 2.75 Å), 2 Mn at 2.57 and 2.68 Å and 6 Zr (2 at 2.97, 2 at 3.03 and 2 at 3.07 Å) [icosahedron]", "Mn1": "6 V (2 at 2.57, 2 at 2.60 and 2 at 2.68 Å) and 6 Zr (2 at 3.02 and 4 at 3.05 Å) [icosahedron]", "Mn2 and Mn3": "2 V at 2.55 to 2.56 Å, 4 Mn at 2.58 to 2.67 Å and 6 Zr at 2.98 to 3.07 Å [icosahedron]"}, "lowest_mixture_of_other_formulas": [{"formula": "VMn", "space_group": "Pm-3m", "share_of_atoms": 0.667, "formation_energy_eV_per_atom": -0.224, "structure_is_from": "the Materials Project"}, {"formula": "Zr", "share_of_atoms": 0.333}], "energy_above_that_mixture_meV_per_atom": 49}, "structure": {"cell": {"a": 8.267, "b": 5.254, "c": 9.093}, "sites": [["Zr", "4c", 0.1867, 0, 0], ["Zr", "4c", 0.3144, 0, 0.3294], ["V", "4c", 0.2539, 0, 0.6678], ["V", "4d", 0, 0.2385, 0.251], ["Mn", "2a", 0, 0, 0.4983], ["Mn", "2b", 0.5, 0, 0.8384], ["Mn", "4e", 0.5, 0.248, 0.083]], "relaxed_in": "r²SCAN", "before_relaxation": {"source": "a guess, made by putting other elements into another crystal's structure, and relaxing or resizing it with learned potentials", "space_group": "Amm2", "cell": {"a": 8.292, "b": 5.328, "c": 9.08}, "sites": [["Zr", "4c", 0.1902, 0, 0], ["Zr", "4c", 0.3161, 0, 0.3323], ["V", "4c", 0.2558, 0, 0.6647], ["V", "4d", 0, 0.2467, 0.2543], ["Mn", "2a", 0, 0, 0.4952], ["Mn", "2b", 0.5, 0, 0.8348], ["Mn", "4e", 0.5, 0.2431, 0.0805]]}}, "notes_on_the_results": {"notes": ["The crystal lies 56 meV per atom above another structure of this formula, one from OQMD in space group Imma. That structure has a formation energy of −0.156 eV per atom and 16.6 Å³ per atom, and is listed with 6 atoms in its primitive cell. On its own mesh of k-points, that structure's gap is zero in r²SCAN.", "The relaxed crystal is itself among the listed phases, one built by analogy with a form of ZrVFe."]}, "run_times": {"relaxation_and_ground_state": ["The learned potential PET-OMat, first guess at the structure, which DFT may not use (12 atoms): 10 s on 4 vCPUs (AMD EPYC).", "r²SCAN single point (12 atoms, 48 k-points, spin-polarised): 80 s on 4 vCPUs (Intel Xeon).", "r²SCAN single point, 2 runs (12 atoms, 240 k-points, spin-polarised, light settings): 2.0 to 5.3 min each on 16 vCPUs (Intel Xeon).", "r²SCAN relaxation, 4 runs (spin-polarised): from 40 s (12 atoms, 180 k-points, 7 steps) to 85 s (24 atoms, 90 k-points, 6 steps) on 16 vCPUs, summing to 4.6 min.", "r²SCAN single point (12 atoms, 240 k-points, light settings): 37 s on 4 vCPUs (Intel Xeon).", "r²SCAN single point, 26 runs (spin-polarised): from 9 s (12 atoms, 240 k-points, light settings) to 2.1 min (24 atoms, 120 k-points, light settings) on 16 vCPUs, summing to 18 min.", "r²SCAN single point with band energies (24 atoms, 240 k-points, bands at 135 k-points, spin-polarised): 4.7 min on 16 vCPUs (Intel Xeon).", "Together these used 9.4 vCPU-hours."]}}